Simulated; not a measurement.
{"formula": "Ti2Si2O7", "space_group": "C2/m", "property": "infrared spectrum", "method": {"name": "r²SCAN+U (U = 1.4 eV on Ti), from the harmonic vibrations at Γ and the Born charges, with those charges from Berry phases, and with the electronic permittivity in HSE06", "program": "dft", "known_error": "In our tests of r²SCAN on 200 measured infrared and Raman lines of 41 crystals, half of the frequencies were within 1.6% and nine in ten within 7%, soft ones worst, but no intensity was compared with a measurement; none of those tests was on a magnet."}, "notes": ["In our tests HSE06's electronic permittivity was 5% below the measured one in MnO, and 7 to 25% below PBEsol+U's in four oxides.", "By symmetry, the optical modes are 8Ag + 7Bg, seen in Raman spectra alone; and 6Au + 9Bu, seen in infrared spectra alone.", "Only a few kinds of bond are examined in naming a mode's motion, so it may also stretch others.", "The magnetic order has less symmetry than the atoms, and the modes are averaged over its domains, so any splitting that it causes is left out.", "The lines are at their harmonic, transverse frequencies, and a negative one is imaginary. Stability away from Γ wasn't calculated. Intensities are areas, averaged over directions and for a mole of the formula as it's written. A relative one has the largest as 100, and is null where symmetry forbids the line. Brackets give the direction of the field that is absorbed. Only the main shares of the kinetic energy are given.", "The remaining notes are on the crystal's structure and ground state.", "r²SCAN+U can choose the wrong magnetic order, or give one to a crystal that really has none.", "A U can give moments to a compound with one d electron that really has none, as it does the metal SrVO₃, and VO₂, whose ions really pair."], "caution": "Some of these results are doubtful; see the notes after them.", "structure": {"cell": {"a": 6.401, "b": 8.435, "c": 4.606, "beta": 101.97}, "sites": [["Ti", "4g", 0, 0.3106, 0], ["Si", "4i", 0.2282, 0, 0.4067], ["O", "2c", 0, 0, 0.5], ["O", "4i", 0.3957, 0, 0.7249], ["O", "8j", 0.2397, 0.1589, 0.2075]], "relaxed_in": "r²SCAN+U (U = 1.4 eV on Ti)", "starting_structure": "a calculated one from the Open Quantum Materials Database"}, "values": {"infrared_active_lines": 15, "strongest_line_cm-1": null, "as_calculated_for_the_unstable_structure": {"strongest_line_cm-1": 896, "its_intensity_km_per_mol": 2074, "total_intensity_km_per_mol": 11224, "highest_polar_longitudinal_frequency_cm-1": 1242, "lines": [{"frequency_cm-1": -50, "symmetry": "Bg", "relative_intensity": null, "raman_active": true, "kinetic_energy": "Ti 85%"}, {"frequency_cm-1": 147, "symmetry": "Au (∥ b)", "relative_intensity": 3, "raman_active": false, "kinetic_energy": "O 89%", "motion": "bends Si₂O₇ groups"}, {"frequency_cm-1": 168, "symmetry": "Bu (⊥ b)", "relative_intensity": 5, "raman_active": false, "kinetic_energy": "O 92%", "motion": "bends Si₂O₇ groups"}, {"frequency_cm-1": 204, "symmetry": "Bg", "relative_intensity": null, "raman_active": true, "kinetic_energy": "O 81%", "motion": "turns Si₂O₇ groups"}, {"frequency_cm-1": 249, "symmetry": "Ag", "relative_intensity": null, "raman_active": true, "kinetic_energy": "Ti 65%, O 19%, Si 16%"}, {"frequency_cm-1": 253, "symmetry": "Au (∥ b)", "relative_intensity": 1, "raman_active": false, "kinetic_energy": "O 97%", "motion": "bends Si₂O₇ groups"}, {"frequency_cm-1": 263, "symmetry": "Bu (⊥ b)", "relative_intensity": 23, "raman_active": false, "kinetic_energy": "Ti 50%, Si 29%, O 21%"}, {"frequency_cm-1": 289, "symmetry": "Bg", "relative_intensity": null, "raman_active": true, "kinetic_energy": "Ti 63%, O 24%"}, {"frequency_cm-1": 297, "symmetry": "Ag", "relative_intensity": null, "raman_active": true, "kinetic_energy": "O 80%, Ti 18%", "motion": "turns Si₂O₇ groups"}, {"frequency_cm-1": 304, "symmetry": "Bu (⊥ b)", "relative_intensity": 49, "raman_active": false, "kinetic_energy": "O 52%, Ti 44%"}, {"frequency_cm-1": 360, "symmetry": "Bu (⊥ b)", "relative_intensity": 29, "raman_active": false, "kinetic_energy": "O 86%", "motion": "bends Si₂O₇ groups"}, {"frequency_cm-1": 372, "symmetry": "Bg", "relative_intensity": null, "raman_active": true, "kinetic_energy": "O 85%", "motion": "bends Si₂O₇ groups"}, {"frequency_cm-1": 395, "symmetry": "Au (∥ b)", "relative_intensity": 43, "raman_active": false, "kinetic_energy": "Ti 49%, O 40%", "motion": "stretches Ti–O"}, {"frequency_cm-1": 400, "symmetry": "Ag", "relative_intensity": null, "raman_active": true, "kinetic_energy": "O 96%", "motion": "bends Si₂O₇ groups"}, {"frequency_cm-1": 431, "symmetry": "Ag", "relative_intensity": null, "raman_active": true, "kinetic_energy": "O 84%", "motion": "bends Si₂O₇ groups"}, {"frequency_cm-1": 433, "symmetry": "Bg", "relative_intensity": null, "raman_active": true, "kinetic_energy": "O 69%, Ti 21%", "motion": "turns Si₂O₇ groups"}, {"frequency_cm-1": 491, "symmetry": "Bu (⊥ b)", "relative_intensity": 22, "raman_active": false, "kinetic_energy": "O 50%, Si 30%, Ti 19%", "motion": "bends Si₂O₇ groups"}, {"frequency_cm-1": 497, "symmetry": "Ag", "relative_intensity": null, "raman_active": true, "kinetic_energy": "Si 47%, O 41%", "motion": "bends Si₂O₇ groups"}, {"frequency_cm-1": 501, "symmetry": "Au (∥ b)", "relative_intensity": 16, "raman_active": false, "kinetic_energy": "O 79%, Si 20%", "motion": "bends Si₂O₇ groups"}, {"frequency_cm-1": 519, "symmetry": "Bu (⊥ b)", "relative_intensity": 59, "raman_active": false, "kinetic_energy": "O 79%, Si 16%", "motion": "bends Si₂O₇ groups"}, {"frequency_cm-1": 546, "symmetry": "Bg", "relative_intensity": null, "raman_active": true, "kinetic_energy": "O 62%, Si 26%", "motion": "bends Si₂O₇ groups"}, {"frequency_cm-1": 594, "symmetry": "Au (∥ b)", "relative_intensity": 12, "raman_active": false, "kinetic_energy": "O 94%", "motion": "bends Si₂O₇ groups"}, {"frequency_cm-1": 683, "symmetry": "Ag", "relative_intensity": null, "raman_active": true, "kinetic_energy": "Si 62%, O 36%", "motion": "stretches Si–O symmetrically"}, {"frequency_cm-1": 828, "symmetry": "Bu (⊥ b)", "relative_intensity": 37, "raman_active": false, "kinetic_energy": "O 86%", "motion": "stretches Si–O"}, {"frequency_cm-1": 853, "symmetry": "Au (∥ b)", "relative_intensity": 95, "raman_active": false, "kinetic_energy": "O 60%, Si 40%", "motion": "stretches Si–O antisymmetrically"}, {"frequency_cm-1": 896, "symmetry": "Bu (⊥ b)", "relative_intensity": 100, "raman_active": false, "kinetic_energy": "O 62%, Si 38%", "motion": "stretches Si–O antisymmetrically"}, {"frequency_cm-1": 921, "symmetry": "Bg", "relative_intensity": null, "raman_active": true, "kinetic_energy": "O 63%, Si 36%", "motion": "stretches Si–O antisymmetrically"}, {"frequency_cm-1": 937, "symmetry": "Ag", "relative_intensity": null, "raman_active": true, "kinetic_energy": "O 72%, Si 28%", "motion": "stretches Si–O"}, {"frequency_cm-1": 943, "symmetry": "Ag", "relative_intensity": null, "raman_active": true, "kinetic_energy": "O 72%, Si 28%", "motion": "stretches Si–O"}, {"frequency_cm-1": 1173, "symmetry": "Bu (⊥ b)", "relative_intensity": 49, "raman_active": false, "kinetic_energy": "O 86%", "motion": "stretches Si–O antisymmetrically"}]}}, "ground_state": {"method": "r²SCAN+U", "program": "dft", "energy_above_hull_meV_per_atom": 3, "magnetic_order": "antiferromagnetic"}, "notes_on_the_results": {"notes": ["The second strongest line, at 853 cm⁻¹, is 95% as strong as the strongest, so a small error could make them change places. No line or strength counts as a value, since the structure is unstable.", "The Born charges, as means over directions and each element's atoms, are 3.70 for Ti, 3.78 for Si and −2.14 for O. A line's dipole needn't follow from the mean Born charges, since their principal values run from −3.45 to −1.22 for O.", "An imaginary frequency means that in r²SCAN+U the crystal would distort along that vibration. Moving the atoms along the vibration at 50i cm⁻¹ would lower the space group to P-1."]}, "run_times": {"this_property": ["r²SCAN+U finite-difference Γ-point phonons with their ground state (11 atoms, 144 k-points, spin-polarised): 11 min on 16 vCPUs (AMD EPYC).", "r²SCAN+U single point with Berry-phase polarisation, 34 runs (11 atoms, 252 k-points, spin-polarised): 33 to 94 s each on 16 vCPUs, summing to 34 min.", "HSE06 single point (11 atoms, 36 k-points, spin-polarised): 80 s on 16 vCPUs (AMD EPYC).", "HSE06 DFPT permittivity and Born charges with their ground state (11 atoms, 36 k-points, 96-point k-mesh for the field's response in a reduced basis, 192-point k-mesh for the sum of the electric susceptibility, 3×3×3 k-mesh for the exact exchange in that response, spin-polarised): 2.4 h on 32 vCPUs (Intel Xeon).", "Together these used 90 vCPU-hours."]}}